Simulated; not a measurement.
{"formula": "Ag6IrCl12", "space_group": "R-3", "property": "electric field gradients and quadrupole couplings", "method": {"name": "r²SCAN+rVV10", "program": "dft", "known_error": "These runs use's own PAW data, which differ from the ground state's."}, "notes": ["The gradients are for atoms at rest. Vzz is the tensor's principal value of largest size. A coupling is the size of eQVzz/h, for the isotope's tabulated quadrupole moment Q (Stone, IAEA, INDC(NDS)-0833, 2021). A site's number counts its element's sites in the structure's order.", "Spin–orbit coupling is left out, which can move the gradients at and beside Ir. In our tests it moved some heavy elements' by next to nothing, and Bi's in Bi₂Se₃ by over half."], "caution": "Some of these results are doubtful; see the notes after them.", "structure": {"cell": {"a": 11.165, "c": 11.838}, "sites": [["Ag", "18f", 0.0311, 0.2654, 0.6445], ["Ir", "3a", 0, 0, 0], ["Cl", "18f", 0.0143, 0.2, 0.382], ["Cl", "18f", 0.034, 0.1852, 0.8882]], "relaxed_in": "r²SCAN+rVV10", "starting_structure": "a calculated one from the Alexandria database"}, "values": {"sites": {"Ag": {"Vzz_1e21_V_per_m2": 3.63, "asymmetry": 0.67}, "Ir": {"Vzz_1e21_V_per_m2": 0.83, "asymmetry": 0.0, "Vzz_axis": "along c", "isotope": "191Ir", "quadrupole_coupling_size_MHz": 16.4, "highest_NQR_line_MHz": 8.2}, "Cl1": {"Vzz_1e21_V_per_m2": -12.1, "asymmetry": 0.72, "isotope": "35Cl", "quadrupole_coupling_size_MHz": 24.0, "highest_NQR_line_MHz": 13.0}, "Cl2": {"Vzz_1e21_V_per_m2": 18.0, "asymmetry": 0.41, "isotope": "35Cl", "quadrupole_coupling_size_MHz": 35.5, "highest_NQR_line_MHz": 18.2}}}, "ground_state": {"method": "r²SCAN+rVV10", "program": "dft", "energy_above_hull_meV_per_atom": 5, "magnetic_order": "none"}, "notes_on_the_results": {"notes": ["At Ir, a coarser mesh of k-points changes the gradient by 17%.", "By Löwdin's projections in the DFT code, Ir's d orbitals hold 7.52 electrons, and dxy + dx²−y² − (dxz + dyz)/2 − dz² is −0.01, with z along the axis of Vzz. These counts move charge from anions to cations, so they compare only between sites with like neighbours, and to about 0.03 electron. A positive imbalance makes Vzz more positive, but uneven p orbitals, which aren't counted, often outweigh it.", "The gradient at Ir is less sure than the known error says.", "At Ag, Cl1 and Cl2, a coarser mesh of k-points may change the gradient by up to a quarter, or by 0.04 × 10²¹ V/m² where it is small.", "The remaining notes are on the crystal's structure and ground state.", "The crystal's relaxation moved far from the starting structure.", "In our runs, under 1% of the halogen-rich crystals that began from a measured structure were metals without moments. So the real crystal may distort, split its valences or take moments, and have a gap, though HSE06 seldom opened one in such a metal's own structure."]}, "run_times": {"this_property": ["r²SCAN+rVV10 single point with electric field gradients (19 atoms, 540 k-points): 20 s on 16 vCPUs (Intel Xeon).", "r²SCAN+rVV10 single point with electric field gradients on a coarser k-mesh as a check (19 atoms, 250 k-points): 2.0 min on 4 vCPUs (Intel Xeon).", "r²SCAN+rVV10 single point (19 atoms, 250 k-points): 32 s on 16 vCPUs (Intel Xeon).", "Together these used 22 vCPU-minutes."]}}